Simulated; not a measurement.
{"material": "amorphous Al₅₉Ti₂₉Zr₁₂ oxide", "nominal_atomic_percent": {"Al": 21.81, "O": 63.03, "Ti": 10.72, "Zr": 4.44}, "how_its_cells_were_made": "The learned potential PET-MAD-S 1.6 cooled 6 melts of about 101 atoms (starting temperature 3100 to 3500 K) at 67 to 77 K/ps, with its pressure corrected to DFT's, to 45% of their starting temperature, and then to 300 K in a few ps. VASP, in r²SCAN+rVV10 without spin, then relaxed each glass's atoms and volume at 0 K. Springs kept the hot anions from pairing. So fast a quench leaves more disorder than a real glass has, and the composition may really crystallise or unmix.", "cells": 6, "density": {"method": "The volume that VASP's r²SCAN+rVV10 gave after the learned potential's quench.", "known_error": "It was 4% from the measured density (root mean square) in 45 oxide glasses and dense films.", "g_per_cm3": 3.77}, "thermal_conductivity": {"method": "Calculated by the harmonic theory of Allen and Feldman, in r²SCAN+rVV10 without spin, by our plane-wave PAW DFT code. That relaxed each cell's atoms again at its volume, to 0.003 eV/Å, and found its force constants by perturbation theory, at 500 eV and Γ. They were interpolated to 4×4×4 wavevectors, with the long-ranged forces of the Born charges. A mode's diffusivity sums its couplings to the others by the heat flux, and we gave that sum's delta function a Gaussian's standard deviation of 1.3 to 1.4 meV, which is four spacings of the lower half of the modes. The modes have Bose–Einstein statistics, and the structure is frozen at every temperature. Anharmonicity, the long free paths of sound waves, any electrons' heat and a film's interfaces are left out.", "known_error": "It usually reads low, and it failed its check on films. For about 55 bulk oxide glasses at room temperature, it gave a median 0.8 of the measured value, and 0.65 to 1.1 for eight in ten. About a quarter of those were measured as diffusivities, which we multiplied by our own heat capacities. For 19 oxide and nitride films the median was 0.8 too, but that range was 0.5 to 1.6, and it predicted the changes between one laboratory's films no better than assuming none. In–Zn and In–Ga–Zn oxides read 0.45 to 0.75, and no oxide of Hf or Zr could be checked. Other temperatures are nearly unchecked, and the cold values can be much lower still, as Si₃N₄'s was at 100 K.", "numerical_tests": "In tests on three to fourteen oxide cells each, other k-points, a higher cutoff or HSE06 moved the value at 300 K by under 2%. Twice the atoms moved Al₂O₃'s by 2%, and SiO₂'s by −1 ± 8%. VASP's force constants, with our own sum, agreed within 3% in two cells.", "cautions": ["Some of these results are doubtful; see the notes after them."], "at_300_k_w_per_m_k": 1.29, "its_standard_error_over_the_cells": 0.02, "by_cell_at_300_k_w_per_m_k": {"1": 1.26, "2": 1.35, "3": 1.34, "4": 1.27, "5": 1.23, "6": 1.3}, "thermal_diffusivity_at_300_k_mm2_per_s": 0.507, "by_temperature_w_per_m_k": {"100 K": 0.518, "150 K": 0.799, "200 K": 1.02, "250 K": 1.18, "300 K": 1.29, "400 K": 1.44, "500 K": 1.53, "600 K": 1.58}, "notes_on_the_results": {"cautions": ["In cell 2, some interpolated modes away from Γ are imaginary, and are left out."]}}, "minimum_thermal_conductivity": {"method": "Cahill and Pohl's formula, for comparison, with the speeds of sound from Voigt's averages of VASP's r²SCAN+rVV10 elastic constants. For those a learned potential proposed how the ions follow a strain.", "known_error": "For about 75 oxides and nitrides, the value at 300 K was a median 1.0 times the measured one, and 0.7 to 1.6 for eight in ten. Such cells' Young's moduli average about a fifth under the measured ones, so the speeds are probably a tenth low.", "longitudinal_and_transverse_speeds_km_per_s": [7.03, 3.73], "at_300_k_w_per_m_k": 1.3, "at_high_temperature_w_per_m_k": 1.6}, "thermodynamics": {"method": "Our harmonic sums over the same r²SCAN+rVV10 modes of our DFT code, at constant volume.", "known_error": "They weren't checked against measurements. They leave out anharmonicity, expansion, the glass transition and the configurational entropy.", "heat_capacity_j_per_g_k": {"100 K": 0.211, "150 K": 0.363, "200 K": 0.493, "250 K": 0.596, "300 K": 0.676, "400 K": 0.782, "500 K": 0.846, "600 K": 0.885}, "vibrational_entropy_at_300_k_j_per_k_and_mole_of_atoms": 14.8, "zero_point_energy_mev_per_atom": 83.3}, "vibrations": {"method": "Our sums over the same harmonic r²SCAN+rVV10 modes and Allen–Feldman diffusivities of our DFT code, with the cells pooled. A participation ratio is 1 where all atoms share a mode's energy equally.", "known_error": "They weren't checked against measurements. In four cells of various glasses, VASP's wavenumbers agreed within about 5 cm⁻¹ (root mean square). So small a cell describes the lowest band poorly, and overstates a localised mode's participation ratio.", "columns": ["per cent of the modes", "their mean diffusivity in mm²/s", "per cent of the conductivity at 300 K", "their mean participation ratio at Γ", "per cent of the infrared intensity at Γ, by the Born charges of every cell"], "by_wavenumber_per_cm": {"0 to 100": [3.3, 1.089, 10.3, 0.28, 0.6], "100 to 200": [12.4, 0.638, 21.9, 0.4, 2.9], "200 to 300": [15.8, 0.545, 22.1, 0.47, 8.5], "300 to 400": [15.3, 0.493, 17.4, 0.49, 15.7], "400 to 500": [13.5, 0.428, 11.6, 0.45, 16.9], "500 to 600": [12.6, 0.371, 7.8, 0.42, 19.5], "600 to 700": [10.1, 0.316, 4.4, 0.36, 16.0], "700 to 800": [8.1, 0.301, 2.7, 0.29, 11.2], "800 to 900": [6.3, 0.27, 1.4, 0.2, 6.1], "900 to 1000": [2.4, 0.198, 0.3, 0.09, 2.1], "1000 to 1100": [0.2, 0.085, 0.0, 0.02, 0.5]}}, "dielectric_response": {"method": "Perturbation theory in r²SCAN+rVV10 by our DFT code, on a shifted 2×2×2 mesh, with the ions' part from the harmonic modes at Γ. One soft mode can dominate that part in a cell, so these are medians over every cell.", "known_error": "These weren't themselves checked against measurements. In 356 oxide cells both constants were a median 2% above those of a method in VASP, whose static constant erred by about 25% against measured oxides. That one was 1.6 to 1.8 times too high for five of nine films with much La or Zr, and only 0.4 to 0.6 of the four highest measured constants, those of Nb₂O₅, SrTa₂O₆, LaLuO₃ and a bismuth borate.", "electronic_dielectric_constant": 3.87, "static_dielectric_constant": 15.7, "mean_born_charges_e": {"Al": 3.03, "O": -2.15, "Ti": 4.49, "Zr": 4.89}}, "run_times": ["r²SCAN+rVV10 relaxation, perturbation theory with a field and Allen–Feldman sums in our DFT code, 6 runs (100 to 103 atoms): 373 to 472 s each on 16 vCPUs (AMD EPYC)."]}